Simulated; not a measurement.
{"formula": "La6IrZn5", "space_group": "Cmmm", "property": "electric field gradients and quadrupole couplings", "method": {"name": "r²SCAN", "program": "our DFT code", "known_error": "These runs use's own PAW data, which differ from the ground state's."}, "notes": ["The gradients are for atoms at rest. Vzz is the tensor's principal value of largest size. A coupling is the size of eQVzz/h, for the isotope's tabulated quadrupole moment Q (Stone, IAEA, INDC(NDS)-0833, 2021). A site's number counts its element's sites in the structure's order.", "Spin–orbit coupling is left out, which can move the gradients at and beside Ir. In our tests it moved some heavy elements' by next to nothing, and Bi's in Bi₂Se₃ by over half."], "caution": "Some of these results are doubtful; see the notes after them.", "structure": {"cell": {"a": 5.262, "b": 15.806, "c": 7.45}, "sites": [["La", "4k", 0, 0, 0.2364], ["La", "8n", 0, 0.3429, 0.2431], ["Ir", "2b", 0.5, 0, 0], ["Zn", "2c", 0.5, 0, 0.5], ["Zn", "4i", 0, 0.1807, 0], ["Zn", "4j", 0, 0.1753, 0.5]], "relaxed_in": "r²SCAN", "starting_structure": "a calculated one from the Alexandria database"}, "values": {"sites": {"La1": {"Vzz_1e21_V_per_m2": 4.67, "asymmetry": 0.02, "isotope": "139La", "quadrupole_coupling_size_MHz": 23.3, "highest_NQR_line_MHz": 4.99}, "La2": {"Vzz_1e21_V_per_m2": -2.64, "asymmetry": 0.17, "isotope": "139La", "quadrupole_coupling_size_MHz": 13.2, "highest_NQR_line_MHz": 2.81}, "Ir": {"Vzz_1e21_V_per_m2": -7.88, "asymmetry": 0.95, "Vzz_axis": "along a", "isotope": "191Ir", "quadrupole_coupling_size_MHz": 155, "highest_NQR_line_MHz": 88.6}, "Zn1": {"Vzz_1e21_V_per_m2": 2.46, "asymmetry": 0.49, "isotope": "67Zn", "quadrupole_coupling_size_MHz": 7.27, "highest_NQR_line_MHz": 2.09}, "Zn2": {"Vzz_1e21_V_per_m2": -0.63, "asymmetry": 0.49, "isotope": "67Zn", "quadrupole_coupling_size_MHz": 1.86, "highest_NQR_line_MHz": 0.535}, "Zn3": {"Vzz_1e21_V_per_m2": null}}}, "ground_state": {"method": "r²SCAN", "program": "our DFT code", "energy_above_hull_meV_per_atom": 29, "magnetic_order": "none"}, "repeats": [{"of": "a calculation of field gradients", "report": ["Where the record gives no value, any figure that this repeat has for it isn't a value either.", "Electric field gradients at Ir, by VASP in r²SCAN, for the crystal at rest. Vzz is the tensor's principal value of largest size, in 10²¹ V/m², and η its asymmetry. C_Q is the size of eQVzz/h, for ¹⁹¹Ir, which has spin 3/2 and Q = +816 mb. Every atom is held where it was in our DFT code's calculation of the field gradients.", "Ir: Vzz = +8.35 along b and η = 0.93, so ¹⁹¹Ir has C_Q = 165 MHz and its NQR line at 93.6 MHz.", "Vzz at other sites: La1 +4.51, La2 −2.53, Zn1 +2.12, Zn2 −0.53, Zn3 −0.32 (with η = 0.95, so of unsure sign). Vzz at Zn3 is unsure, since it changes much with the k-points.", "Spin–orbit coupling is left out, which can move the gradients at and beside Ir.", "The number of sites follows from the structure, which the repeat holds, so it isn't checked.", "In our repeats of about 150 crystals, VASP's gradients of over 10²¹ V/m² at Os to Hg differed in size from those of our DFT code by a median 19%, and were the larger four times in five."]}], "notes_on_the_results": {"notes": ["In 10²¹ V/m², Vzz comes out as +0.37 (asymmetry 0.70) at Zn3. That isn't given as a value, since it changes much with the k-points.", "By Löwdin's projections in our DFT code, Ir's d orbitals hold 8.07 electrons, and dxy + dx²−y² − (dxz + dyz)/2 − dz² is −0.02, with z along the axis of Vzz. These counts move charge from anions to cations, so they compare only between sites with like neighbours, and to about 0.03 electron. A positive imbalance makes Vzz more positive, but uneven p orbitals, which aren't counted, often outweigh it.", "The gradient at Ir is less sure than the known error says.", "At La1, La2, Zn1 and Zn2, a coarser mesh of k-points may change the gradient by up to a quarter, or by 0.04 × 10²¹ V/m² where it is small.", "Where the asymmetry is near 1, Vzz's sign and axis say little."]}, "run_times": {"this_property": ["Our DFT code, r²SCAN single point with electric field gradients (12 atoms, 576 k-points): 3.0 min on 4 vCPUs (Intel Xeon).", "Our DFT code, r²SCAN single point with electric field gradients on a coarser k-mesh as a check (12 atoms, 320 k-points): 49 s on 4 vCPUs (Intel Xeon).", "Our DFT code, r²SCAN single point (12 atoms, 320 k-points): 21 s on 16 vCPUs (AMD EPYC).", "Together these used 21 vCPU-minutes."]}}